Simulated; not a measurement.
{"formula": "YNiP", "space_group": "P6_3/mmc", "property": "electric field gradients and quadrupole couplings", "method": {"name": "r²SCAN", "program": "our DFT code", "known_error": "In our tests on 74 crystals, 83 quadrupole couplings of various elements lay typically 10% from the measured ones, and within 25% four times in five, though small ones can be far off."}, "notes": ["The gradients are for atoms at rest. Vzz is the tensor's principal value of largest size. A coupling is the size of eQVzz/h, for the isotope's tabulated quadrupole moment Q (Stone, IAEA, INDC(NDS)-0833, 2021).", "The gradient at Ni is less sure than the known error says. In our repeats of gradients over 0.3 × 10²¹ V/m² that passed our other checks, our DFT code's and VASP's sizes differed by over a quarter at 17 of 48 sites of Ni and 12 of 44 of Ir, against 4% of all others.", "The remaining notes are on the crystal's structure and ground state.", "A crystal with this formula and space group has been made, but this one began from another, predicted structure, and needn't have the same arrangement of atoms."], "caution": "Some of these results are doubtful; see the notes after them.", "structure": {"cell": {"a": 3.862, "c": 7.81}, "sites": [["Y", "2a", 0, 0, 0], ["Ni", "2c", "1/3", "2/3", 0.25], ["P", "2d", "1/3", "2/3", 0.75]], "relaxed_in": "r²SCAN", "starting_structure": "a calculated one from the Alexandria database"}, "values": {"sites": {"Y": {"Vzz_1e21_V_per_m2": -1.35, "asymmetry": 0.0}, "Ni": {"Vzz_1e21_V_per_m2": 5.05, "asymmetry": 0.0, "Vzz_axis": "along c", "isotope": "61Ni", "quadrupole_coupling_size_MHz": 19.8, "highest_NQR_line_MHz": 9.89}, "P": {"Vzz_1e21_V_per_m2": 0.37, "asymmetry": 0.0}}}, "ground_state": {"method": "r²SCAN", "program": "our DFT code", "energy_above_hull_meV_per_atom": 0, "magnetic_order": "none"}, "notes_on_the_results": {"notes": ["By Löwdin's projections, Ni's d orbitals hold 8.91 electrons, and dxy + dx²−y² − (dxz + dyz)/2 − dz² is −0.10, with z along the axis of Vzz. These counts move charge from anions to cations, so they compare only between sites with like neighbours, and to about 0.03 electron. A positive imbalance makes Vzz more positive, but uneven p orbitals, which aren't counted, often outweigh it.", "At Y and P, a coarser mesh of k-points may change the gradient by up to a quarter, or by 0.04 × 10²¹ V/m² where it is small."]}, "run_times": {"this_property": ["Our DFT code, r²SCAN single point with electric field gradients, 2 runs (6 atoms): 15 s (2,312 k-points) and 25 s (4,851 k-points) on 4 vCPUs (AMD EPYC).", "Our DFT code, r²SCAN single point (6 atoms, 1,183 k-points): 9 s on 4 vCPUs (AMD EPYC).", "Together these used 3.3 vCPU-minutes."]}}